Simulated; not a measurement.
{"series": "desorption of a group V dimer, as the face changes (reaction: 2 As (top layer) → As₂(g) + a dimer vacancy; crystal: In₀.₅Ga₀.₅As; cover of the other sites: none; at the two atoms of one dimer (bare As and bare As))", "what_changes": "the face", "about": "These values are gathered from the members' own records, and the series may have further members that aren't given here. A pair of members is compared in the methods that have both. The methods disagree on it if two put it in opposite orders, each by more than any stated margin, and it's otherwise too close to tell if one is within that margin. Signs are counted likewise. A percentage is null where the mean size is within the margin. Agreement between methods doesn't show that they're right.", "quantities": [{"quantity": "the reaction energy, in eV", "methods_and_checks": ["Plane-wave PAW DFT on slabs in the DFT code, with no zero-point terms. A learned potential proposed the structures, r²SCAN+rVV10 converged them, and any other method is a single point on those. This sort of step hasn't been checked against measurements. Where 17 of our saddles' energies from the gas were set against experiments, mostly for small molecules on silicon and metals, r²SCAN+rVV10 was off by 0.38 eV on average (70% of their mean size), and too low in 16. On the same structures the error was 0.30 eV (55%) in rev-vdW-DF2, 0.28 eV (51%) in RPBE. RPBE has no dispersion term, so can put a state that dispersion binds, as it does a large adsorbed molecule, far too high. The methods' agreement is therefore also counted without it."], "members": [{"member": "(001)-c(4×4)β", "note": "Its own record lists a doubt.", "r²SCAN+rVV10": 3.75, "HSE06-D3(BJ)": 4.27, "rev-vdW-DF2": 3.54, "RPBE": 2.88}, {"member": "(001)-β2(2×4)", "note": "Its own record lists a doubt.", "r²SCAN+rVV10": 3.32, "HSE06-D3(BJ)": 3.68, "rev-vdW-DF2": 2.81, "RPBE": 2.25}], "agreement": {"margin": 0.03, "all methods but RPBE": {"on_each_member's_sign": {"agree": 2, "disagree": 0}, "on_each_pair's_order": {"agree": 1, "disagree": 0}}, "all methods": {"on_each_member's_sign": {"agree": 2, "disagree": 0}, "on_each_pair's_order": {"agree": 1, "disagree": 0}}, "HSE06-D3(BJ) against r²SCAN+rVV10": {"on_each_member's_sign": {"agree": 2, "disagree": 0}, "on_each_pair's_order": {"agree": 1, "disagree": 0}, "mean_difference": 0.44, "mean_absolute_difference_as_percent_of_the_mean_size": 12.4, "mean_absolute_difference_in_changes_between_members_as_percent_of_their_mean_size": 37.2}, "rev-vdW-DF2 against r²SCAN+rVV10": {"on_each_member's_sign": {"agree": 2, "disagree": 0}, "on_each_pair's_order": {"agree": 1, "disagree": 0}, "mean_difference": -0.36, "mean_absolute_difference_as_percent_of_the_mean_size": 10.2, "mean_absolute_difference_in_changes_between_members_as_percent_of_their_mean_size": 69.8}, "RPBE against r²SCAN+rVV10": {"on_each_member's_sign": {"agree": 2, "disagree": 0}, "on_each_pair's_order": {"agree": 1, "disagree": 0}, "mean_difference": -0.97, "mean_absolute_difference_as_percent_of_the_mean_size": 27.4, "mean_absolute_difference_in_changes_between_members_as_percent_of_their_mean_size": 46.5}}}]}